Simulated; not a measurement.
{"film": "PtSi", "face": "PtSi(011)", "precursor": "Pt(PF3)4", "co_reactants": ["Si3H8"], "about": "A calculated cycle of thermal atomic layer deposition (ALD), in growth on one face of the film itself, so it says nothing of nucleation on another material. Its values are calculated, and use a measurement only where they say so. The precursor and the process may never have been tried, and volatility wasn't calculated. * marks an adsorbed species, (g) a gas and (s) a solid. Formulas show which atoms are joined, and no multiple bonds.", "caveat": "In rev-vdW-DF2's tests of this slab with Cl, CO and an adatom, a finer k-mesh than the energies' moved an energy of adsorption by up to 0.02 eV (1.4%), and more held layers by 0.11 eV (9.7%), where the percentages are of those energies' mean size.", "series": ["Thermal ALD on PtSi(011) with Si3H8, in which the metal's precursor changes", "Thermal ALD on PtSi(011) from Pt(PF3)4, in which the co-reactant changes", "Thermal ALD from Pt(PF3)4 and Si3H8, in which the film or its face changes"], "conditions": "Pt(PF3)4 at 10 Pa for 2 s, then Si3H8 at 100 Pa for 10 s, each followed by 5 s in vacuum.", "method": {"slab": "The slab was cut from the crystal at rev-vdW-DF2's lattice (a = 5.657, b = 3.626, c = 5.967 Å), and is 8.2 Å thick, with its lowest 50% of atoms held and Si outermost. In rev-vdW-DF2 it had the lowest surface energy of 37 endings of 9 low-index faces that aren't polar, each in its smallest cell, at chemical potentials midway between those of the film's equilibria with its two neighbouring solids.", "dft": "Plane-wave PAW DFT in our DFT code. Each adsorbed fragment and each step was calculated alone on a slab about 11 to 14 Å wide. Learned potentials proposed poses and paths, and rev-vdW-DF2 gave the structures and the adsorbates' harmonic vibrations. r²SCAN+rVV10, optB88-vdW and RPBE are single points on those. optB88-vdW is close kin to rev-vdW-DF2, so their agreement shows little. RPBE has no dispersion, and can leave a molecule unbound on those structures, which acts as a false barrier to its landing, so its kinetics means little for bulky precursors.", "network": "The steps were listed by rule: the loss of each ligand, the scissions of small fragments, chosen transfers of H and of ligands, and the ways to volatile products. A step outside that list may be faster. A metal complex or silane that any of our cycles doses is taken only in the pose in which it lands, even where a step makes it on the face. Some have a form that is lower by 0.2 to about 2 eV, so such a step can be far too slow.", "rates": "Harmonic transition-state theory, on the adsorbates' own modes less a saddle's lowest, with those under 50 cm⁻¹ raised to that, and ideal gases with their full entropy. There's no tunnelling, and equivalent paths count once. Diffusion and a molecule's landing in its adsorbed state are assumed to have no barrier. An atom joins or leaves a solid, with no barrier, as a bare adatom. On a flat face a lone one usually lies well above the solid, so the last ligand may leave more easily at a real step or island. A metal atom can also do so with one of the face's O, as at a kink, and in a further run with one halogen. Either can give etching, which may or may not be real. Where DFT's layers of a compound film's own elements, or of Al or Zn, gather into islands, atoms also pass straight between those and the solids, which can speed etching as well as growth, though a step's values are a lone adatom's. Other atoms first have to leave theirs.", "simulation": "Our own mean-field rate equations, with 15 sites a nm² and nothing fitted to measurements, ran from the clean face for up to 100 cycles. Residues can go on building up for thousands, so even a growth that isn't marked as still changing may later fall, or stop. By-products never return, one with a metal, Si or B but no C or H leaves no faster than its vapour pressure in that functional allows (where it isn't also a reactant, and the calculated solids and 100 Pa of O2 can make it up; RPBE's is often many powers of ten above the others', and can give false etching), and the face keeps its structure. In a cycle, residues stay on top and block the face, and a solid that their chemical potentials favour is only noted. The precursor was also run by itself, on the steps that all its cycles on this face share, and once more with its metal's carbides, nitrides, oxides and phosphides free to grow and one atomic layer of the film within reach. Any carbon of its own can also become graphite, with no barrier, in a third such run, and in no other. In those three its own O, and its N except on a nitride, are crowded as its other fragments are. No other solid has a surface of its own, so the model can miss the growth of an oxide that ends a real window. The cycles ended sooner only where they repeated exactly, or were very slow to integrate. Any others are marked as still changing if their deposit varied by over 5% plus 0.005 atoms a nm² in the last 30, unless they swing. A swing's mean can depend on the time steps. The metal and each calculated compound of the film's two elements can grow, with no barrier to nucleation or to mixing, though a bare metal atom reaches a compound only through its pure solid, and one atomic layer of the earlier film can react in each cycle, or in the whole of a reactant's run by itself. Many windows rest on that depth. Pt2Si3 is left out, as it's unstable to PtSi and Si at 300 °C in all four functionals. Si or B that nothing takes up stays adsorbed, so its dose limits itself by assumption. Bare foreign adatoms that are under 1e-20 a site name no solid, unless the face also holds islands of them, or bare carbon chains.", "crowding": "A fragment's binding weakens as in DFT's layers of it, or of one with the same two or more atoms other than H, and steeply beyond the densest, which a small cell can make too sharp for a large ligand. Any other, and NH3, is raised by the layer's spreading pressure times its van der Waals footprint, and if it's volatile by at most its binding. Any attraction in DFT's layers is left out, unless single atoms gather into islands. A gas with a calculated vapour pressure counts as volatile above 1e-4 Pa, a sharp switch that can itself start or stop the growth. Only this cycle's own layers lend their curves, so another cycle on this face may crowd the same fragment differently. A molecule that may lie on top of the layer takes almost no room, so one that evaporates slowly can pile up past a layer. A metal complex's saddle is raised as its reactants are, and any other by the mean of its two sides. There are no hydrogen bonds between unlike species, so NH3 and H2O are hindered too much. In 5678 of our rev-vdW-DF2 calculations of a fragment or a saddle in a layer of another, made after this rule was chosen, the mean rise was 0.52 eV, and 0.80 eV by this rule, whose mean error was 0.50 eV (77% of the rises' mean size). 40% of those layers were of O, CO, Cl or F, and 75% on pure metals. A full layer can jam, since a step's products need their whole size in it, which can give a false lack of growth. Growth can be very sensitive to those sizes: making one residue 7% smaller cut one cycle's a hundredfold, and giving fragments that differ only in H their own sizes, in place of one, moved some onsets by over 200 K, in several functionals alike. The model also assumes that H crowds only H, that bare metal atoms crowd only each other, that a co-reactant's own O, N, halogen, Si, B, Al or Zn species crowd only each other (but for O beside a halide or oxide precursor), and that all the rest crowd each other. In DFT's layers those groups do crowd each other. The assumption stands in for a real layer's defects and for reactions on top of it, so the groups' amounts can add up to more than a real face holds. One further run has a single group."}, "checks_against_measurements": ["This model missed our pass mark against published processes (70% of each outcome right, and temperatures within 50 K, better than guessing their median and 75% in order). So did an earlier version, whose cases guided its changes. It ran at its own doses, on flat faces, and is fitted to no case, but wasn't built blind to any. Growth counted, self-limited or not, at any temperature that the paper tried, unless one foreign solid stayed favoured. The figures are rev-vdW-DF2's. Its new cases are too few for a pass. Of 6 processes that grew the metal, it grew it in 3, but all of those are just old cases with one more dose. In 6 that grew an oxide or a nitride, it grew no metal, but nothing else either. For 7 precursors, its temperatures of decomposition were a mean 219 K from the published ones (42% of the absolute temperature; +162 K with its sign), or 120 K (23%; +40 K) if their carbon can become graphite, against 85 K for guessing their median. Many of the published ones are only upper bounds, and one is disputed. On the old cases, which are no test of the changes, it grew the metal in 19 of the 24 that did (RPBE in 4, and rev-vdW-DF2 in 2 if every adsorbate crowds every other), and wrongly in 3 of the 11 that didn't. It was off by 78 K (16%; +58 K) in 18 lowest reported temperatures of growth, against 47 K for guessing, and by 267 K (50%; +255 K) in 8 of decomposition, or 126 K (24%; +37 K) with graphite, against 86 K. Temperatures outside 50 to 650 °C count as those ends, and without graphite 9 of the 15 precursors didn't decompose below 650 °C. Most of the processes that grew the metal burn the ligands of Ru, Rh or Ir, and none confirms the model's growth from a chloride, or of a silicide or an aluminide.", "Against the tabulated enthalpies of 26 whole reactions of 12 precursors (halides, carbonyls and RuO₄), for each molecule of precursor, the mean absolute error was 1.57 eV (47% of the mean size) in rev-vdW-DF2, 1.59 (47%) in r²SCAN+rVV10, 1.94 (57%) in optB88-vdW and 1.76 (52%) in RPBE. Every one was too far uphill in every method, so the methods' spread doesn't show this error. VASP repeated three of them in all but RPBE, and was a further 0.05 to 0.36 eV uphill (2% to 13% of the error). In rev-vdW-DF2, 93 differences between them of over 0.3 eV (5.1 on average) were 15% off, and 95% had the right sign. So rev-vdW-DF2 missed our pass mark (0.5 eV and 15%). For 3 that burn two precursors' ligands, the mean absolute error was 5.53 eV (8.9% of the mean size) in rev-vdW-DF2, 4.46 (7.1%) in r²SCAN+rVV10, 5.67 (9.1%) in optB88-vdW and 4.88 (7.8%) in RPBE. So rev-vdW-DF2 missed our pass mark (the same).", "Against 15 barriers of small molecules on Ru, Rh, Ir and NiAl, derived from measurements (three are those of functionals that match molecular beams, one of them RPBE), the mean absolute error was 0.41 eV (46% of the mean size) in rev-vdW-DF2, 0.50 (55%) in r²SCAN+rVV10, 0.35 (39%) in optB88-vdW and 0.16 (18%) in RPBE. On average rev-vdW-DF2 put the 7 from the gas 0.56 eV (77%) too low, the 5 splittings on the surface 0.29 eV (31%) too low and the 3 recombinations 0.28 eV (22%) too high. In rev-vdW-DF2, 29 differences between them of over 0.2 eV (0.87 on average) were 58% off, and 86% had the right sign. So rev-vdW-DF2 missed our pass mark (0.2 eV and 25%, with differences under 50% off and 85% right in sign). RPBE met it. Trends between faces are barely tested. No measured case had a halogen, a precursor or a large ligand, or was on Mo or a silicide.", "Against 9 binding energies of H, O and small molecules on Ru, Rh and Ir, derived from measurements, the mean absolute error was 0.33 eV (29% of the mean size) in rev-vdW-DF2, 0.49 (43%) in r²SCAN+rVV10, 0.33 (29%) in optB88-vdW and 0.29 (25%) in RPBE. In rev-vdW-DF2, all of them were too strong. RPBE's error is mostly that of NH₃ and two alkanes, which it binds too weakly or not at all. In rev-vdW-DF2, 7 differences between them of over 0.2 eV (0.61 on average) were 25% off, and 100% had the right sign. So rev-vdW-DF2 missed our pass mark (0.2 eV and 25%, with differences under 50% off and 85% right in sign). Trends between faces are barely tested. No measured case had a halogen, a precursor or a large ligand, or was on Mo or a compound."], "this_network": {"fragments": 38, "steps": {"with a saddle": 41, "with no saddle on their lowest proposed path": 1, "dropped, since a fragment of theirs falls apart by itself": 1}, "layers": 9}, "how_steps_are_given": "Each functional's list is the reaction energy and the barrier (electronic, in eV), and log10 of the rate constant per second at 200, 300 and 400 °C. All are for the bare face, and count from reactants that lie apart, so crowding changes them. A rate is the constant times each reactant's coverage, and a landing's is for one site at its dose's pressure. The bonds and the prefactor are rev-vdW-DF2's, and the prefactor goes with the electronic barrier at 300 °C. The lists of fastest steps rank only scissions, chosen transfers and desorption, and not additions or most other reverse steps, which may be faster.", "cycle": {"simulation": "rev-vdW-DF2's at 225 °C", "its last cycle's balance for each Pt atom, to two figures, without traces but with side reactions, which an endless supply of gas can make huge": "Pt(PF3)4(g) + 0.33 Si3H8(g) → 0.99 PtSi(s) + 4 PF3(g) + 1.3 H2(g)", "route": "One closed route along that cycle's net flows, for one unit of PtSi. Others run beside it, so its net reaction needn't be the balance.", "net": {"reaction": "Pt(PF3)4(g) + 1/3 Si3H8(g) → PtSi(s) + 4 PF3(g) + 4/3 H2(g)", "electronic energy, and free energy at 200, 300 and 400 °C with each gas at 1 bar, in eV": {"rev-vdW-DF2": [0.1, -2.93, -3.49, -4.05], "r²SCAN+rVV10": [0.9, -2.13, -2.7, -3.25], "optB88-vdW": [0.19, -2.84, -3.4, -3.96], "RPBE": [0.14, -2.89, -3.46, -4.02]}, "agreement": "The functionals agree on the sign at 300 °C, where they differ by up to 0.79 eV, or 24% of its mean size.", "by_other_methods": {"about": "Enthalpy at 298 K, partly from measurement. The gases and the solid's free atoms are in each method, in Gaussians, with rev-vdW-DF2's vibrations. The atoms condense by their elements' measured enthalpies of sublimation (CRC Handbook, 2000), and a compound forms from its elements in rev-vdW-DF2. It has no spin–orbit coupling, whose lowering of a heavy atom would put deposition further downhill. No rate or simulation uses it. Against the tabulated enthalpies of 12 reductions of gaseous halides and oxides by H₂, the mean absolute error was 0.46 eV (20% of the mean size) in ωB97M-V, 0.55 (23%) in ωB97M(2) and 0.35 (15%) in CCSD(T). So ωB97M-V missed our pass mark (0.5 eV and 15%). On the 26 reactions by which the slabs' methods were checked, the mean absolute error was 0.72 eV (21% of the mean size) in ωB97M-V, 0.85 (25%) in ωB97M(2) and 0.32 (9.4%) in CCSD(T). On the 3 that burn ligands, the mean absolute error was 1.68 eV (2.7% of the mean size) in ωB97M-V, 1.68 (2.7%) in ωB97M(2) and 0.32 (2.1%) in CCSD(T) (on the 1 that gave a value). No scored case had Rh or Ir.", "enthalpy_at_25_°C_eV": {"CCSD(T)": 0.01, "ωB97M-V": -0.17, "ωB97M(2)": 0.31}}}, "doses": [{"dose": "Pt(PF3)4", "sum": "Pt(PF3)4(g) + Si* → PtSi(s) + 4 PF3(g)", "steps": [{"step": "Pt(PF3)4(g) → Pt(PF3)4*", "rev-vdW-DF2": [-0.52, 0.0, 3.5, 3.4, 2.9], "r²SCAN+rVV10": [-0.66, 0.0, 3.5, 3.5, 3.5], "optB88-vdW": [-0.73, 0.0, 3.5, 3.5, 3.5], "RPBE": [0.27, 0.27, -4.2, -3.5, -2.9]}, {"step": "Pt(PF3)4* → Pt(PF3)3* + PF3*", "note": "Its top is the highest of several saddles.", "rev-vdW-DF2": [-0.8, 0.45, 7.6, 8.5, 9.0], "r²SCAN+rVV10": [-1.0, 0.34, 8.8, 9.4, 9.9], "optB88-vdW": [-0.74, 0.42, 7.9, 8.7, 9.3], "RPBE": [0.1, 1.14, 0.3, 2.4, 3.9], "bonds_at_the_saddle": "Pt–P 2.44 Å", "log10_prefactor": 12.4}, {"step": "Pt(PF3)3* → Pt(PF3)2* + PF3*", "rev-vdW-DF2": [-0.38, 0.36, 9.7, 10.4, 10.8], "r²SCAN+rVV10": [-0.52, 0.48, 8.4, 9.3, 9.9], "optB88-vdW": [-0.27, 0.34, 9.9, 10.5, 11.0], "RPBE": [-0.21, 0.34, 9.9, 10.5, 11.0], "bonds_at_the_saddle": "Pt–P 2.78 Å", "log10_prefactor": 13.5}, {"step": "Pt(PF3)2* → Pt(PF3)* + PF3*", "rev-vdW-DF2": [0.64, 0.89, 3.6, 5.3, 6.4], "r²SCAN+rVV10": [0.73, 1.08, 1.6, 3.6, 5.0], "optB88-vdW": [0.64, 0.85, 4.0, 5.6, 6.7], "RPBE": [0.62, 0.93, 3.2, 4.9, 6.1], "bonds_at_the_saddle": "Pt–P 3.22 Å", "log10_prefactor": 13.1}, {"step": "Pt(PF3)* → Pt* + PF3*", "rev-vdW-DF2": [1.43, 1.55, -2.6, 0.3, 2.3], "r²SCAN+rVV10": [1.61, 1.87, -6.1, -2.6, -0.2], "optB88-vdW": [1.4, 1.48, -2.0, 0.7, 2.6], "RPBE": [2.0, 2.0, -8.3, -4.5, -1.9], "bonds_at_the_saddle": "Pt–P 3.18 Å", "log10_prefactor": 13.8}, {"step": "PF3* → PF3(g)", "times": "4", "rev-vdW-DF2": [0.45, 0.45, 12.8, 13.1, 13.1], "r²SCAN+rVV10": [0.71, 0.71, 9.9, 11.0, 11.8], "optB88-vdW": [0.45, 0.45, 12.7, 13.1, 13.1], "RPBE": [-0.21, 0.0, 13.0, 13.1, 13.1], "log10_prefactor": 17.0}, {"step": "Pt* → Pt(s)", "reaction_energy_eV": {"rev-vdW-DF2": -0.51, "r²SCAN+rVV10": -0.51, "optB88-vdW": -0.49, "RPBE": -0.42}}, {"step": "Pt(s) + Si* → PtSi(s)", "reaction_energy_eV": {"rev-vdW-DF2": -1.54, "r²SCAN+rVV10": -1.6, "optB88-vdW": -1.52, "RPBE": -1.53}}]}, {"dose": "Si3H8", "sum": "1/3 Si3H8(g) → 4/3 H2(g) + Si*", "steps": [{"step": "Si3H8(g) → Si3H8*", "times": "1/3", "rev-vdW-DF2": [-0.48, 0.0, 4.9, 4.9, 4.8], "r²SCAN+rVV10": [-0.51, 0.0, 4.9, 4.9, 4.8], "optB88-vdW": [-0.59, 0.0, 4.9, 4.9, 4.8], "RPBE": [0.3, 0.3, -2.2, -1.4, -0.8]}, {"step": "Si3H8* → SiH3SiHSiH3* + H*", "times": "1/3", "rev-vdW-DF2": [-1.47, 0.15, 11.3, 11.4, 11.5], "r²SCAN+rVV10": [-1.77, 0.09, 12.0, 12.0, 12.0], "optB88-vdW": [-1.42, 0.21, 10.6, 10.9, 11.1], "RPBE": [-1.44, 0.19, 10.9, 11.1, 11.3], "bonds_at_the_saddle": "Si–H 1.73 Å", "log10_prefactor": 12.8}, {"step": "SiH3SiHSiH3* → SiH3SiH* + SiH3*", "times": "1/3", "rev-vdW-DF2": [-0.45, 0.68, 5.0, 6.2, 7.1], "r²SCAN+rVV10": [-0.47, 0.74, 4.3, 5.7, 6.6], "optB88-vdW": [-0.36, 0.77, 4.0, 5.4, 6.4], "RPBE": [-0.23, 0.98, 1.8, 3.6, 4.9], "bonds_at_the_saddle": "Si–Si 3.04 Å", "log10_prefactor": 12.2}, {"step": "SiH3SiH* → SiH3* + SiH*", "times": "1/3", "rev-vdW-DF2": [-0.47, 0.46, 8.1, 8.9, 9.4], "r²SCAN+rVV10": [-0.57, 0.38, 8.9, 9.6, 10.0], "optB88-vdW": [-0.45, 0.5, 7.7, 8.5, 9.1], "RPBE": [-0.52, 0.35, 9.2, 9.8, 10.2], "bonds_at_the_saddle": "Si–Si 2.65 Å", "log10_prefactor": 12.9}, {"step": "SiH3* → SiH2* + H*", "times": "2/3", "rev-vdW-DF2": [-0.28, 0.72, 4.3, 5.6, 6.5], "r²SCAN+rVV10": [-0.41, 0.74, 4.1, 5.4, 6.3], "optB88-vdW": [-0.21, 0.81, 3.4, 4.8, 5.8], "RPBE": [-0.11, 0.95, 1.8, 3.5, 4.7], "bonds_at_the_saddle": "Si–H 1.77 Å", "log10_prefactor": 11.9}, {"step": "SiH2* → SiH* + H*", "times": "2/3", "rev-vdW-DF2": [-0.39, 0.61, 7.3, 8.3, 9.0], "r²SCAN+rVV10": [-0.42, 0.65, 6.9, 8.0, 8.7], "optB88-vdW": [-0.35, 0.68, 6.6, 7.7, 8.5], "RPBE": [-0.4, 0.62, 7.3, 8.3, 9.0], "bonds_at_the_saddle": "Si–H 1.89 Å", "log10_prefactor": 13.7}, {"step": "SiH* → Si* + H*", "rev-vdW-DF2": [-0.32, 0.44, 9.1, 9.8, 10.3], "r²SCAN+rVV10": [-0.53, 0.49, 8.6, 9.4, 9.9], "optB88-vdW": [-0.29, 0.46, 8.8, 9.6, 10.1], "RPBE": [-0.44, 0.46, 8.8, 9.6, 10.1], "bonds_at_the_saddle": "Si–H 1.93 Å", "log10_prefactor": 13.6}, {"step": "2 H* → H2*", "times": "4/3", "rev-vdW-DF2": [1.23, 1.66, -3.5, -0.6, 1.4], "r²SCAN+rVV10": [1.59, 1.9, -6.1, -2.7, -0.3], "optB88-vdW": [1.2, 1.7, -4.0, -1.0, 1.1], "RPBE": [1.2, 1.7, -3.9, -0.9, 1.2], "bonds_at_the_saddle": "H–H 0.98 Å", "log10_prefactor": 14.0}, {"step": "H2* → H2(g)", "times": "4/3", "rev-vdW-DF2": [0.05, 0.05, 11.8, 11.7, 11.6], "r²SCAN+rVV10": [0.05, 0.05, 11.8, 11.8, 11.7], "optB88-vdW": [0.07, 0.07, 11.6, 11.5, 11.5], "RPBE": [-0.01, 0.0, 12.4, 12.3, 12.1], "log10_prefactor": 12.2}]}]}, "competing_reactions": {"fastest_steps_of_each_reactant_and_ligand": {"Pt(PF3)4*": [{"step": "Pt(PF3)4* → Pt(PF3)4(g)", "rev-vdW-DF2": [0.52, 0.52, 12.4, 13.1, 13.1], "r²SCAN+rVV10": [0.66, 0.66, 10.9, 12.0, 12.6], "optB88-vdW": [0.73, 0.73, 10.1, 11.3, 12.1], "RPBE": [-0.27, 0.0, 13.0, 13.1, 13.1], "log10_prefactor": 17.6}, {"step": "Pt(PF3)4* → Pt(PF3)3* + PF3*", "values": "as above"}], "Si3H8*": [{"step": "Si3H8* → Si3H8(g)", "rev-vdW-DF2": [0.48, 0.48, 11.8, 12.5, 13.0], "r²SCAN+rVV10": [0.51, 0.51, 11.5, 12.3, 12.8], "optB88-vdW": [0.59, 0.59, 10.7, 11.6, 12.2], "RPBE": [-0.3, 0.0, 13.0, 13.1, 13.1], "log10_prefactor": 16.8}, {"step": "Si3H8* → SiH3SiHSiH3* + H*", "values": "as above"}, {"step": "Si3H8* → SiH3SiH2SiH2* + H*", "rev-vdW-DF2": [-1.37, 0.29, 9.2, 9.6, 9.9], "r²SCAN+rVV10": [-1.68, 0.18, 10.3, 10.5, 10.7], "optB88-vdW": [-1.32, 0.37, 8.2, 8.9, 9.3], "RPBE": [-1.36, 0.42, 7.7, 8.4, 8.9], "bonds_at_the_saddle": "Si–H 1.73 Å", "log10_prefactor": 12.1}], "PF3*": [{"step": "PF3* → PF3(g)", "values": "as above"}, {"step": "PF3* → PF2* + F*", "rev-vdW-DF2": [-1.29, 0.72, 6.5, 7.8, 8.7], "r²SCAN+rVV10": [-1.45, 0.92, 4.4, 6.0, 7.2], "optB88-vdW": [-1.25, 0.7, 6.8, 8.0, 8.9], "RPBE": [-1.57, 0.63, 7.5, 8.6, 9.4], "bonds_at_the_saddle": "F–P 1.85 Å", "log10_prefactor": 14.1}]}, "the_precursor_alone": {"about": "One dose and purge of the precursor on the clean face at 400 °C, in rev-vdW-DF2's simulation.", "gases_given_off_less_taken_up_per_nm2": {"PF3(g)": 8.0, "Pt(PF3)4(g)": -2.0}, "left_on_each_nm2": {}, "one_of_its_routes": "5 PtSi(s) + Pt(PF3)4(g) → Pt6Si5(s) + 4 PF3(g)", "steps": [{"step": "Pt(PF3)4(g) → Pt(PF3)4*", "values": "as above"}, {"step": "Pt(PF3)4* → Pt(PF3)3* + PF3*", "values": "as above"}, {"step": "Pt(PF3)3* → Pt(PF3)2* + PF3*", "values": "as above"}, {"step": "Pt(PF3)2* → Pt(PF3)* + PF3*", "values": "as above"}, {"step": "Pt(PF3)* → Pt* + PF3*", "values": "as above"}, {"step": "PF3* → PF3(g)", "times": "4", "values": "as above"}, {"step": "Pt* → Pt(s)", "values": "as above"}, {"step": "6 PtSi(s) → Pt6Si5(s) + Si*", "reaction_energy_eV": {"rev-vdW-DF2": 0.8, "r²SCAN+rVV10": 0.7, "optB88-vdW": 0.73, "RPBE": 0.7}}, {"step": "Pt(s) + Si* → PtSi(s)", "values": "as above"}]}, "by_thermodynamics": {"about": "Each reactant's most favourable overall reaction by itself or with the film, whatever its rate, among the calculated solids and this network's gases, by rev-vdW-DF2's free energy at 300 °C.", "Pt(PF3)4": {"reaction": "5 PtSi(s) + Pt(PF3)4(g) → 2 Pt2Si(s) + 2 PtP2(s) + 3 SiF4(g)", "electronic energy, and free energy at 200, 300 and 400 °C with each gas at 1 bar, in eV": {"rev-vdW-DF2": [-10.28, -11.28, -11.47, -11.65], "r²SCAN+rVV10": [-10.92, -11.92, -12.11, -12.29], "optB88-vdW": [-10.7, -11.71, -11.89, -12.07], "RPBE": [-9.52, -10.53, -10.71, -10.89]}, "agreement": "The functionals agree on the sign at 300 °C, where they differ by up to 1.40 eV, or 12% of its mean size."}, "Si3H8": {"reaction": "Si3H8(g) → 3 Si(s) + 4 H2(g)", "electronic energy, and free energy at 200, 300 and 400 °C with each gas at 1 bar, in eV": {"rev-vdW-DF2": [-0.87, -2.29, -2.55, -2.82], "r²SCAN+rVV10": [-0.72, -2.15, -2.41, -2.68], "optB88-vdW": [-0.78, -2.2, -2.47, -2.74], "RPBE": [-0.21, -1.63, -1.89, -2.16]}, "agreement": "The functionals agree on the sign at 300 °C, where they differ by up to 0.66 eV, or 28% of its mean size."}}, "decomposition_in_the_gas": {"method": "Single points in Gaussian bases in our DFT code, on PBE0-D3(BJ) structures, for the single steps that a search with the learned potential OrbMol-v2 found likeliest. Saddles have transition-state theory's rates, and bonds that break without one a ceiling, from rejoining at every collision. The rates are for 10 Pa of the vapour in 100 Pa of N2, and are forward ones alone, so less is lost where the products rejoin. Surfaces, chains and routes of several steps aren't counted, and can be far faster. Against 5 measured rates of silanes' and aluminium alkyls' eliminations at high pressure, the rates were off by a mean factor of 18.1 in ωB97M-V, 19.8 in PBE0-D3(BJ) and 86.0 in r²SCAN-D4. As free-energy barriers, in ωB97M-V, 8 differences between them of over 0.2 eV (0.68 on average) were 29% off, and 100% had the right sign. So ωB97M-V missed our pass mark (tenfold, with differences under 50% off and 85% right in sign). No transition metal's rate was checked, nor the slowing at low pressure. These rates aren't in the simulation.", "Pt(PF3)4": {"fastest_at_400_°C": "Pt(PF3)4 → Pt(PF3)3 + PF3", "log10 of a ceiling on the calculated channels' forward rate per second at 200, 300 and 400 °C": {"ωB97M-V": [6.3, 6.7, 6.8], "PBE0-D3(BJ)": [6.0, 6.6, 6.7], "r²SCAN-D4": [5.8, 6.5, 6.7], "ωB97M(2)": [6.0, 6.6, 6.7], "CCSD(T)": [6.3, 6.7, 6.8]}}, "Si3H8": {"fastest_at_400_°C": "Si3H8 → SiH3SiH + SiH4", "log10 of a ceiling on the calculated channels' forward rate per second at 200, 300 and 400 °C": {"ωB97M-V": [-6.4, -2.3, 0.6], "PBE0-D3(BJ)": [-8.8, -4.2, -1.2], "r²SCAN-D4": [-8.9, -4.2, -1.1], "ωB97M(2)": [-6.9, -2.7, 0.2], "CCSD(T)": [-7.0, -2.7, 0.2]}}}}, "simulated_growth": {"about": "Simulated every 25 °C. Growth is the metal's atoms a nm² in the last cycle, and counts from 0.15. It's unlimited, as in chemical vapour deposition, if it's over 30 or if a dose of the precursor by itself still deposits over a quarter as much after 200 to 1,900 s of it, on the shared steps, which lack any traps or routes that this cycle's add. That deposit may then still be changing, by tenfold or more. What one reactant deposits otherwise is named at about that share, and etching is a net loss of the metal. Such rates assume an endless supply of gas. Self-limited growth needn't be saturated, since the cycle may clear the residues that stop a reactant by itself. A window is where growth is self-limited, the metal's share of the deposit is within 9 at.% of the film's, the precursor doesn't go on depositing with its residues, and no foreign solid is named. One is named only if it's favoured at the end of every dose (in unlimited growth, of the precursor's), among the elements and the incomplete set of compounds, nearly all binary, that were calculated. The face also has to hold over one atom a nm² of each of its foreign elements, even if only in whole ligands, so a solid may be favoured within a window too. Of several, the one that gains most for each of its atoms is named, though another may be more stable. Wherever growth passed those tests as self-limited, up to five cycles were also run with the precursor's dose 100 times as long, and likewise with that of any co-reactant with Al or Zn. The precursor's part of a deposit is its metal, and that co-reactant's is all the rest. Unless that part was then under 4.5 atoms a nm², or under 7.5 times the usual growth, whole runs followed with the dose 10 and 100 times as long, and one that swings gives its mean. A rise from one length to the next is steep if each usual dose's length adds over 0.15 atoms a nm², and over a quarter of the usual growth. Growth doesn't count as self-limited where that part passes 45 atoms a nm² (80 for the precursor on a metal, with a co-reactant of Si or B, or with one of Al or Zn where the precursor alone deposits under 0.15) with or after a steep rise, even if it then levels off. Where the hundredfold dose gave under 45, but over 13.5 and over 22.5 times the usual growth, a dose 1,000 times as long was run too, which counts only if its own rise is steep. All those runs start from the clean face, which a longer dose can poison sooner, so a rise can be missed. The amounts are given up to 400 °C, and not for the further runs. All four functionals put every checked deposition from a halide, a carbonyl or RuO4 too far uphill, by about half of its enthalpy's mean size, so a lack of growth, or etching, may be false even where they agree.", "doubt": "Any metal from the precursor by itself grows at this compound face's rates, though it would soon cover the face, so such growth may be false. Growth counts as self-limited at 600 to 650 °C in rev-vdW-DF2, though it's unlimited at a lower temperature. Only thresholds tell the two apart, so it may still rise in step with the dose. Near or below the simulated amounts of Si*, DFT's layers rebuild the face or react, so their saturation is unsure, and a real face may go on reacting. Whether rev-vdW-DF2 has a window rests on which adsorbates are assumed to crowd each other.", "rev-vdW-DF2": {"°C": [100, 150, 200, 250, 300, 350, 400], "Pt in a cycle": [0, 0, 0.095, 0.75, 1.2, 1.8, 1.9], "Si in a cycle": [0, 0, 0.095, 0.74, 1.2, 1.8, 1.9], "Pt from the precursor alone": [0, 0, 0, 0.24, 0.89, 1.5, 1.6], "atoms a nm² in a cycle with longer doses of Pt(PF3)4": {"225 °C": {"times as long": [1, 10, 100], "Pt": [0.34, 1.1, 6.9], "Si": [0.34, 1.1, 6.9]}}, "still_changing_in_the_last_cycle": "600 to 650 °C", "at_200_°C_where_the_cycles_give_no_growth": {"left_on_each_nm2": {"Si*": 10, "H*": 5.0, "Pt(PF3)*": 1.6}, "most_limiting_step": "Pt(PF3)* → Pt* + PF3*, in the dose and purge of Si3H8. Its barrier on the bare face is 1.55 eV. Made ten times faster both ways, it raises the growth a few cycles later from 0.095 to 0.44, the most of 16 tried that pile up no residue. Over the last 20 of 200 more cycles the mean growth is 0.44 with that haste, and 0.095 without. It makes a bare adatom, which real growth may not need."}}, "r²SCAN+rVV10": {"°C": [100, 150, 200, 250, 300, 350, 400], "Pt in a cycle": [0, 0, 0, 0.0067, 0.23, 2.4, 5.0], "Si in a cycle": [0, 0, 0, 0.0067, 0.23, 2.4, 5.0], "Pt from the precursor alone": [0, 0, 0, 0, 0.078, 1.1, 4.9], "at_275_°C_where_the_cycles_give_no_growth": {"left_on_each_nm2": {"Si*": 16, "H*": 5.0, "Pt(PF3)*": 4.5}, "most_limiting_step": "Pt(PF3)* → Pt* + PF3*, in the dose and purge of Si3H8. Its barrier on the bare face is 1.87 eV. Made ten times faster both ways, it raises the growth a few cycles later from 0.044 to 0.4, the most of 14 tried that pile up no residue. Over the last 20 of 200 more cycles the mean growth is 0.4 with that haste, and 0.044 without. It makes a bare adatom, which real growth may not need."}}, "optB88-vdW": {"°C": [100, 150, 200, 250, 300, 350, 400], "Pt in a cycle": [0, 0.019, 1.1, 5.2, 21, 48, 71], "Si in a cycle": [0, 0.019, 1.1, 5.2, 21, 48, 71], "Pt from the precursor alone": [0, 0.0061, 0.058, 1.2, 5.9, 9.6, 0.043], "the same if its residues can form solids": [0, 0.0061, 0.058, 1.2, 5.9, 16, 0.033], "atoms a nm² in a cycle with longer doses of Pt(PF3)4": {"200 °C": {"times as long": [1, 10, 100], "Pt": [1.1, 2.2, 13], "Si": [1.1, 2.2, 13]}, "225 °C": {"times as long": [1, 10, 100], "Pt": [3.4, 9.1, 47], "Si": [3.4, 9.1, 47]}, "250 °C": {"times as long": [1, 10, 100], "Pt": [5.2, 26, 84], "Si": [5.2, 26, 84]}}, "still_changing_in_the_last_cycle": "625 to 650 °C", "at_150_°C_where_the_cycles_give_no_growth": {"left_on_each_nm2": {"Si*": 10, "H*": 5.1, "Pt(PF3)*": 4.5}, "most_limiting_step": "Pt(PF3)* → Pt* + PF3*, in the dose and purge of Si3H8. Its barrier on the bare face is 1.48 eV. Made ten times faster both ways, it raises the growth a few cycles later from 0.019 to 0.19, the most of 15 tried that pile up no residue. Over the last 20 of 200 more cycles the mean growth is 0.19 with that haste, and 0.019 without. It makes a bare adatom, which real growth may not need."}}, "RPBE": {"°C": [100, 150, 200, 250, 300, 350, 400], "Pt in a cycle": [0, 0, 0, 0, 0, 0, 0], "Si in a cycle": [0, 0, 0, 0, 0, 0, 0], "Pt from the precursor alone": [0, 0, 0, 0, 0, 0, 0], "at_400_°C_where_the_cycles_give_no_growth": {"left_on_each_nm2": {"Si*": 10}}}, "rev-vdW-DF2, if every adsorbate crowds every other": {"50 to 650 °C": "no growth of PtSi"}}, "one_simulated_cycle": {"about": "Cycle 100 of rev-vdW-DF2's simulation at 225 °C, on each nm². Only the largest amounts are given.", "doses": [{"dose": "Pt(PF3)4", "gases_given_off_less_taken_up": {"PF3(g)": 1.1, "Pt(PF3)4(g)": -0.34, "H2(g)": 0.038}, "left_after_its_purge": {"Si*": 10, "H*": 4.9, "Pt(PF3)*": 1.0}, "change_in_solids": {"PtSi(s)": 0.094}}, {"dose": "Si3H8", "gases_given_off_less_taken_up": {"H2(g)": 0.42, "PF3(g)": 0.22, "Si3H8(g)": -0.11}, "left_after_its_purge": {"Si*": 10, "H*": 5.0, "Pt(PF3)*": 0.78}, "change_in_solids": {"PtSi(s)": 0.24}}]}}